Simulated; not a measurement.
{"formula": "Pa2O4Te", "space_group": "R-3m", "property": "band gap", "method": {"name": "HSE06, without phonons or spin–orbit coupling, but for the values that name the coupling", "program": "dft", "known_error": "In our three tests on gaps that end in an empty f level, HSE06 without spin–orbit coupling lay 0 to 1.1 eV above the measured optical gap."}, "notes": ["The change that spin–orbit coupling makes to the gap is from HSE06 made self-consistent with it.", "Coordinates of k are in the reciprocal axes of the conventional cell.", "The remaining notes are on the crystal's structure and ground state.", "Few compounds of Pa have been made, so a missing competing phase is likelier than usual."], "caution": "Some of these results are doubtful; see the notes after them.", "structure": {"cell": {"a": 3.89, "c": 24.556}, "sites": [["Pa", "6c", 0, 0, 0.23], ["O", "6c", 0, 0, 0.1404], ["O", "6c", 0, 0, 0.4289], ["Te", "3a", 0, 0, 0]], "relaxed_in": "r²SCAN", "starting_structure": "a calculated one from the Alexandria database"}, "values": {"band_gap_eV": 0.58, "gap_type": "indirect", "valence_top_at": "Γ", "conduction_bottom_at": "zone-boundary point k = (0.5, 0, 0.5)", "least_direct_gap_eV": 0.72, "least_direct_gap_at": "Γ", "band_gap_with_spin_orbit_eV": 0.06, "least_direct_gap_with_spin_orbit_eV": 0.15}, "ground_state": {"method": "r²SCAN", "program": "dft", "energy_above_hull_meV_per_atom": 0, "band_gap_eV": 0.1, "band_gap_with_spin_orbit_eV": 0.0, "magnetic_order": "none"}, "notes_on_the_results": {"notes": ["In so narrow a gap the coupling may have inverted the bands, which this calculation doesn't check.", "The remaining notes are on the crystal's structure and ground state.", "Spin–orbit coupling takes the ground state's density of states at the Fermi level from 0.00 to 0.64 per eV per atom."]}, "run_times": {"this_property": ["HSE06 single point with band energies, 2 runs (7 atoms, 196 k-points): 57 s (bands at 3 k-points) and 71 s (bands at 5 k-points) on 16 vCPUs (Intel Xeon).", "HSE06 single point (7 atoms, 196 k-points): 32 s on 16 vCPUs (Intel Xeon).", "HSE06+SOC single point with band energies, 3 runs (7 atoms, 196 k-points): from 5.0 min (bands at 2 k-points) to 7.8 min (bands at 3 k-points) on 16 vCPUs (Intel Xeon), summing to 18 min.", "Together these used 5.6 vCPU-hours."]}}